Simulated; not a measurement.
{"material": "amorphous In₂₀As₈Te₇₂", "family": "infrared chalcogenide glasses", "design": {"base": "Te", "second": "As", "second_percent": 8, "third": "In", "third_percent": 20, "fourth": null, "fourth_percent": 0}, "nominal_atomic_percent": {"As": 8.0, "In": 20.0, "Te": 72.0}, "method": "One cell of this glass, which learned potentials quenched from the melt and DFT then relaxed. One cell's values scatter about the glass's. The melts were cooled under a load, which was chosen to bring six trial glasses near their measured densities. So fast a quench leaves more disorder than a real glass has, and the composition may really crystallise or unmix. VASP then calculated the cells in r²SCAN+rVV10 at one k-point, without spin. A learned potential proposes how the ions follow a strain or a field, and directions in which it slides are pinned. That can leave one cell's modulus a fifth too high. The moduli are Voigt's averages, an upper bound. Neighbours are counted within 0.4 Å of the sum of their covalent radii but not across four-membered rings, and their means are over the atoms. The mean bond length averages each kind of bond's median. The formation energy is from the elements' crystals and molecules, with no correction. The electrons' responses are plain r²SCAN's. The spectrum is of independent electrons on a finer mesh, with the empty bands raised by HSE06's shift. Tauc's line is fitted where α is 100,000 to 400,000 per cm. The index is at 1550 nm, from that spectrum alone. The index leaves out the defects' absorption, below the Tauc gap or under 0.25 eV in r²SCAN. A nearly gapless cell's index can be a fifth from the others'.", "check_against_measurements": {"summary": "Against measurements on chalcogenide films and glasses, this method's mean error, and its root-mean-square error in a change, were: density 3% low and 4% (32 cases, and 1 with no value); Young's modulus 14% low and 20% (32 cases); index 7% high and 11% (18 cases); dielectric constant κ 4% high and 24% (8 cases, and 2 with no value); Tauc gap 22% low and 29% (27 cases). Over amorphous materials of all sorts, they were 1% high and 2% for 50 bond lengths, and 1% high and 13% for 53 coordination numbers. Between like materials the Tauc gap did no better than predicting no change. There were too few cases to judge dielectric constant κ. No formation energy or thermal conductivity was compared.", "properties": {"density": {"bar": "met", "least_change_taken_as_resolved": "10%"}, "Young's modulus": {"bar": "missed, with an error in a change of 20%, against a bar of 13% and 44% for predicting no change", "least_change_taken_as_resolved": "22%"}, "refractive index": {"bar": "missed, with an error in a change of 11%, against a bar of 3.5% and 22% for predicting no change", "least_change_taken_as_resolved": "13%"}, "mean bond length": {"bar": "missed, with an error in a change of 2.7% among films, against a bar of 2% and 22% for predicting no change", "least_change_taken_as_resolved": "4%"}, "mean coordination number": {"bar": "missed, with an error in a change of 13% (15% among films), against a bar of 10% and 69% for predicting no change", "least_change_taken_as_resolved": "17%"}}, "failed": {"Tauc gap, between like materials": "an error in a change of 29%, against a bar of 9% and 24% for predicting no change"}}, "atoms_in_the_cell": {"As": 8, "In": 20, "Te": 72}, "density_g_per_cm3": 5.688, "youngs_modulus_gpa": 21.049, "mean_coordination": 2.98, "mean_bond_length_angstrom": 2.848, "formation_energy_ev_per_atom": -0.092, "refractive_index": 4.295, "tauc_gap_ev": 0.807, "bulk_modulus_gpa": 17.417, "shear_modulus_gpa": 8.105, "hse06_gap_between_levels_at_gamma_ev": 0.875, "failures": ["It gave no response to a field. The electrons didn't reach self-consistency."], "structure_from_the_learned_potential": {"cubic_cell_side_angstrom": 14.976, "positions_angstrom": {"As": [[0.891, 5.554, 5.785], [3.882, 7.149, 10.943], [10.192, 13.559, 2.149], [6.585, 13.971, 9.798], [10.029, 3.048, 12.385], [5.156, 5.478, 8.625], [5.198, 8.827, 9.652], [3.564, 1.368, 10.085]], "In": [[7.871, 13.51, 5.547], [14.3, 2.928, 9.384], [4.066, 3.81, 0.629], [9.571, 9.623, 2.669], [6.554, 1.641, 7.449], [3.386, 0.04, 14.931], [10.773, 6.056, 9.128], [12.017, 14.54, 9.816], [13.826, 6.729, 2.297], [0.055, 14.871, 3.905], [2.44, 2.58, 6.583], [10.561, 4.25, 1.214], [1.842, 10.382, 10.813], [0.586, 9.815, 0.431], [7.799, 8.464, 13.099], [11.987, 4.634, 5.55], [6.411, 6.74, 1.945], [12.067, 7.628, 13.059], [4.953, 12.34, 3.353], [14.794, 13.915, 7.65]], "Te": [[3.791, 12.285, 14.721], [4.823, 2.02, 13.552], [14.874, 0.058, 10.244], [6.668, 13.982, 1.837], [14.287, 4.462, 3.911], [11.622, 8.568, 5.925], [4.712, 6.529, 14.699], [13.991, 10.157, 10.289], [11.515, 2.271, 9.346], [7.154, 7.055, 9.423], [11.834, 0.544, 3.925], [1.424, 4.719, 14.908], [2.866, 13.963, 4.61], [1.484, 7.303, 1.473], [1.818, 7.771, 9.111], [0.488, 1.685, 1.838], [7.021, 12.101, 14.74], [10.663, 2.105, 5.935], [4.136, 10.045, 1.984], [8.755, 7.626, 0.707], [13.247, 11.696, 12.478], [5.068, 8.181, 3.89], [1.133, 11.956, 13.532], [3.901, 7.441, 7.257], [13.904, 12.282, 3.988], [0.854, 0.194, 13.564], [1.736, 2.775, 12.776], [10.637, 8.842, 8.561], [12.698, 5.601, 14.967], [3.075, 8.833, 12.801], [8.607, 8.173, 5.011], [6.531, 0.814, 4.535], [6.317, 6.167, 12.388], [5.912, 10.372, 11.862], [5.781, 11.688, 6.04], [7.998, 0.444, 11.479], [13.233, 5.462, 7.908], [3.903, 0.38, 7.626], [12.775, 13.153, 1.531], [3.105, 4.554, 4.714], [9.999, 12.114, 4.343], [8.527, 3.411, 14.553], [6.596, 4.527, 6.545], [12.44, 9.112, 2.791], [0.888, 8.089, 4.909], [6.094, 4.073, 2.645], [8.698, 14.683, 7.932], [14.817, 1.467, 6.26], [14.312, 9.29, 6.829], [3.19, 12.332, 9.336], [5.955, 2.504, 10.184], [8.981, 3.976, 8.145], [12.213, 12.852, 7.62], [10.116, 9.339, 11.857], [10.154, 13.495, 11.79], [4.24, 13.851, 11.41], [12.198, 1.904, 1.452], [12.788, 9.846, 14.86], [1.548, 12.08, 6.336], [9.703, 11.541, 0.399], [14.218, 7.327, 11.241], [1.303, 11.033, 2.866], [2.065, 3.874, 9.021], [10.944, 14.854, 14.108], [8.03, 10.058, 6.978], [7.726, 11.603, 10.016], [14.284, 4.304, 11.891], [10.07, 5.566, 3.651], [10.162, 5.632, 11.86], [3.226, 1.411, 2.398], [12.443, 2.13, 13.176], [8.531, 2.904, 4.039]]}}, "structure_relaxed_by_dft": {"cubic_cell_side_angstrom": 15.222, "positions_angstrom": {"As": [[0.833, 5.627, 5.875], [3.918, 7.536, 11.02], [10.356, 13.679, 2.281], [6.868, 14.118, 9.73], [10.11, 3.054, 12.661], [5.362, 5.476, 8.716], [5.463, 9.001, 9.657], [3.855, 1.339, 10.284]], "In": [[7.907, 13.779, 5.506], [14.478, 3.0, 9.51], [4.109, 3.924, 0.674], [9.726, 9.68, 2.703], [6.651, 1.721, 7.435], [3.318, 0.131, 15.175], [11.04, 6.046, 9.349], [12.065, 14.755, 9.887], [13.951, 6.849, 2.278], [15.119, 15.183, 3.976], [2.453, 2.67, 6.833], [10.742, 4.238, 1.299], [1.923, 11.017, 11.497], [0.578, 9.909, 0.5], [7.982, 8.577, 13.26], [12.173, 4.866, 5.654], [6.477, 6.834, 1.931], [12.386, 7.621, 13.233], [4.894, 12.602, 3.393], [14.95, 14.229, 7.736]], "Te": [[3.784, 12.593, 14.942], [4.819, 2.141, 13.782], [14.868, 0.076, 10.358], [6.682, 14.154, 1.809], [14.447, 4.62, 3.977], [11.803, 8.635, 5.993], [4.786, 6.622, 14.915], [14.58, 10.147, 10.585], [11.589, 2.338, 9.705], [7.32, 7.092, 9.569], [12.01, 0.55, 4.047], [1.452, 4.803, 15.117], [2.818, 14.297, 4.677], [1.42, 7.356, 1.512], [2.022, 8.11, 9.05], [0.338, 1.72, 1.874], [7.106, 12.212, 15.062], [10.848, 2.265, 6.036], [4.147, 10.236, 1.995], [8.832, 7.732, 0.684], [13.469, 11.638, 12.657], [4.918, 8.244, 3.786], [1.051, 12.282, 13.981], [4.164, 7.56, 7.406], [14.206, 12.463, 4.197], [1.011, 0.256, 13.545], [1.893, 2.899, 12.956], [10.859, 8.809, 8.649], [12.86, 5.602, 0.017], [3.453, 9.211, 12.999], [8.585, 8.293, 4.982], [6.59, 0.859, 4.533], [6.358, 6.357, 12.573], [6.205, 10.583, 11.924], [5.849, 11.883, 6.083], [8.166, 0.428, 11.475], [13.507, 5.51, 8.086], [4.018, 0.453, 7.779], [12.93, 13.215, 1.757], [3.089, 4.637, 4.893], [10.054, 12.228, 4.46], [8.666, 3.486, 14.858], [6.828, 4.59, 6.668], [12.638, 9.272, 2.809], [0.873, 8.182, 5.071], [6.143, 4.152, 2.733], [8.839, 14.991, 7.87], [15.068, 1.562, 6.395], [14.423, 9.291, 6.943], [3.237, 12.606, 9.643], [6.254, 2.5, 10.268], [9.338, 3.832, 8.403], [12.345, 13.187, 7.624], [10.367, 9.335, 12.034], [10.304, 13.668, 11.937], [4.548, 14.191, 11.514], [12.304, 1.812, 1.536], [13.018, 9.951, 15.01], [1.476, 12.399, 6.405], [9.799, 11.69, 0.514], [14.67, 7.11, 11.602], [1.36, 11.157, 2.926], [1.956, 3.99, 9.219], [11.091, 14.993, 14.309], [8.106, 10.212, 6.872], [8.056, 11.793, 10.033], [14.436, 4.216, 12.145], [10.161, 5.623, 3.697], [10.389, 5.629, 12.102], [3.099, 1.513, 2.412], [12.484, 2.036, 13.452], [8.653, 3.007, 4.149]]}}, "run_times": ["melt and quench on a learned NEP in LAMMPS, and an anneal on PET-MAD-S 1.6, 6 runs (100 atoms): 809 to 881 s each on 4 vCPUs (AMD EPYC).", "r²SCAN+rVV10 relaxation in VASP, 6 runs (100 atoms): 652 to 1,011 s each on 16 vCPUs (AMD EPYC).", "r²SCAN response to a field in VASP, with no result, 2 runs: 69 to 5,965 s each on 16 vCPUs (AMD EPYC).", "r²SCAN+rVV10 elastic constants in VASP, 6 runs (100 atoms): 813 to 1,135 s each on 16 vCPUs (AMD EPYC, Intel Xeon).", "HSE06 levels in VASP, 4 runs (100 atoms): 190 to 252 s each on 16 vCPUs (AMD EPYC, Intel Xeon).", "r²SCAN optical spectrum in VASP, 4 runs (100 atoms): 501 to 731 s each on 16 vCPUs (AMD EPYC, Intel Xeon).", "r²SCAN response to a field in VASP, 2 runs (100 atoms): 1,315 to 3,164 s each on 16 vCPUs (Intel Xeon).", "r²SCAN+rVV10 force constants in VASP, 2 runs (100 atoms): 789 to 974 s each on 16 vCPUs (Intel Xeon)."]}